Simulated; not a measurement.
{"formula": "Ag2ZnGeS4", "space_group": "I-4", "property": "Seebeck coefficient against doping and temperature", "of": {"carriers": "electrons"}, "method": {"name": "Boltzmann equation at a constant relaxation time, on r²SCAN's bands with spin–orbit coupling", "program": "The DFT code and BoltzTraP2 26.3.1"}, "notes": ["BoltzTraP2 interpolated the bands from 244 k-points that symmetry leaves distinct, and misses further points near the edges by about 2 meV.", "Each mass is that of one parabolic band with as many electrons and the same conductivity or Seebeck coefficient.", "The values without an axis are for grains of all orientations side by side.", "While one sign of carrier conducts, the coefficient depends on how the relaxation time changes with energy, and not on its length. The second set of values has scattering in proportion to the density of states, which in doped crystals missed measurements by more, nearly always falling short, and sometimes had the wrong sign.", "Doping only moves the Fermi level in the static crystal's bands, which is crude at 10²¹ per cm³. Phonon drag and polarons are left out, and whether the crystal can be so doped or so heated isn't calculated.", "The remaining notes are on the crystal's structure and ground state.", "r²SCAN puts Cu's and Ag's filled d levels too high, so such a compound's gap is typically 0.6 to 1.1 eV too narrow, and can close."], "caution": "Some of these results are doubtful; see the notes after them.", "values": {"net_doping_per_cm3": [1e+18, 1e+19, 1e+20, 1e+21], "seebeck_coefficient_microvolt_per_K": {"300 K": [-282, -113, -31, null], "600 K": [-374, -188, -62, null], "900 K": [-433, -242, -97, null]}, "seebeck_coefficient_with_scattering_by_density_of_states_microvolt_per_K": {"300 K": [-230, -73, -8, null], "600 K": [-316, -134, -18, null], "900 K": [-368, -178, -32, null]}, "seebeck_coefficient_by_axis_microvolt_per_K": {"a": {"300 K": [-282, -113, -31, null], "600 K": [-374, -188, -63, null], "900 K": [-433, -243, -99, null]}, "c": {"300 K": [-281, -113, -31, null], "600 K": [-373, -188, -62, null], "900 K": [-431, -240, -94, null]}}, "conductivity_over_relaxation_time_1e18_per_ohm_m_s": {"300 K": [0.14, 1.3, 9.6, null], "600 K": [0.13, 1.2, 9.3, null], "900 K": [0.12, 1.1, 8.6, null]}, "conductivity_over_relaxation_time_by_axis_1e18_per_ohm_m_s": {"a": {"300 K": [0.14, 1.3, 9.5, null], "600 K": [0.13, 1.2, 9.2, null], "900 K": [0.11, 1.1, 8.6, null]}, "c": {"300 K": [0.14, 1.4, 9.8, null], "600 K": [0.13, 1.3, 9.4, null], "900 K": [0.12, 1.1, 8.8, null]}}, "undoped_seebeck_coefficient_microvolt_per_K": {"900 K": -615}, "undoped_seebeck_coefficient_with_scattering_by_density_of_states_microvolt_per_K": {"900 K": -769}, "undoped_seebeck_coefficient_by_axis_microvolt_per_K": {"a": {"900 K": -594}, "c": {"900 K": -657}}, "undoped_conductivity_over_relaxation_time_1e18_per_ohm_m_s": {"900 K": 0.0012}, "undoped_conductivity_over_relaxation_time_by_axis_1e18_per_ohm_m_s": {"a": {"900 K": 0.0012}, "c": {"900 K": 0.0012}}, "undoped_carriers_of_each_sign_per_cm3": {"900 K": 9000000000000000.0}, "fermi_level_above_the_conduction_band_bottom_eV": {"300 K": [-0.02, 0.08, 0.33, null], "600 K": [-0.09, 0.05, 0.32, null], "900 K": [-0.2, 0.0, 0.29, null]}, "conductivity_mass_in_electron_masses": {"300 K": [0.2, 0.21, 0.29, null], "600 K": [0.22, 0.23, 0.3, null], "900 K": [0.24, 0.25, 0.33, null]}, "seebeck_mass_in_electron_masses": {"300 K": [0.19, 0.19, 0.22, null], "600 K": [0.2, 0.2, 0.23, null], "900 K": [0.21, 0.21, 0.25, null]}, "highest_power_factor_over_relaxation_time_1e10_W_per_m_K2_s": {"300 K": 1.7, "600 K": 4.6, "900 K": 10}, "doping_at_that_power_factor_per_cm3": {"300 K": 7e+18, "600 K": 2e+19, "900 K": 3e+20}, "seebeck_coefficient_at_that_power_factor_microvolt_per_K": {"300 K": -132, "600 K": -138, "900 K": -75}, "with_a_coefficient_of_at_least_100_microvolt_per_K": {"highest_power_factor_over_relaxation_time_1e10_W_per_m_K2_s": {"900 K": 8.4}, "doping_at_that_power_factor_per_cm3": {"900 K": 5e+19}, "seebeck_coefficient_at_that_power_factor_microvolt_per_K": {"900 K": -130}}, "gap_of_these_bands_eV": 1.44}, "structure": {"cell": {"a": 5.743, "c": 10.414}, "sites": [["Ag", "2a", 0, 0, 0], ["Ag", "2c", 0, 0.5, 0.25], ["Zn", "2b", 0, 0, 0.5], ["Ge", "2d", 0, 0.5, 0.75], ["S", "8g", 0.2101, 0.2598, 0.6275]], "relaxed_in": "r²SCAN", "starting_structure": "a calculated one from the Materials Project"}, "ground_state": {"method": "r²SCAN", "program": "dft", "energy_above_hull_meV_per_atom": 0, "magnetic_order": "none"}, "notes_on_the_results": {"notes": ["The bands have a gap of 1.44 eV, against a gap of 1.45 eV without spin–orbit coupling.", "Within 0.3 eV of their bottom, the conduction bands have minima at Γ (one valley).", "The undoped values hang on the gap, and the coefficient above all on the assumption that electrons and holes have the same relaxation time. At 900 K they hold only for a perfect crystal, since a real one's defects can outnumber so few carriers. At 900 K the coefficient can be tens of μV/K off, since the sums count no state over 18 kT from the Fermi level. At 300 and 600 K the gap is too wide for the sums to give them.", "A null Seebeck coefficient at one doping is where the Fermi level would lie over 0.5 eV beyond the gap, which wasn't calculated.", "The highest power factor is sought among the dopings of 10¹⁷ to 10²¹ per cm³ that give the coefficient the carriers' own sign, and leave the Fermi level within 0.5 eV of the gap. At 900 K it is still rising at one of those limits. At 900 K its coefficient is under 100 μV/K in size, so the carriers' own conduction of heat would leave a poor thermoelectric."], "on_the_method": {"known_error": "In our only tests with gaps over 1 eV in r²SCAN, on three oxides and TiCoSb, whose gaps reach 2.2 eV, it fell short of all 14 measured coefficients, typically by a third."}}, "run_times": {"this_property": ["r²SCAN+SOC single point with band energies, 3 runs (8 atoms, 4×4×4 k-mesh): from 15 s (bands at 39 k-points) to 31 s (bands at 119 k-points) on 16 vCPUs (AMD EPYC), summing to 73 s.", "r²SCAN+SOC single point with band energies (8 atoms, 4×4×4 k-mesh, bands at 3 k-points): 19 s on 4 vCPUs (AMD EPYC).", "BoltzTraP2, band interpolation and Boltzmann transport (8 atoms, 12 bands, 244 irreducible k-points): 14 s on 4 vCPUs (AMD EPYC).", "BoltzTraP2, band interpolation and search for valleys (8 atoms, 12 bands, 244 irreducible k-points): 12 s on 4 vCPUs (AMD EPYC).", "Together these used 22 vCPU-minutes."]}}